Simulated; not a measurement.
{"formula": "Y5HfN6", "space_group": "C2/m", "property": "orbital make-up of the electronic states", "method": {"name": "r²SCAN, with Löwdin's projections of the states", "program": "our DFT code", "known_error": "In our tests on 61 crystals, our DFT code and VASP agreed within 0.05 eV on a centre and 1 point on a share nine times in ten, but another choice of orbitals often changes a share by 10 to 60% of itself, and typically moves a centre by 0.1 eV, or by 0.3 for an early metal's d and 0.7 for a metal's p."}, "notes": ["Our DFT code projects the states on free atoms' orbitals, made orthogonal by Löwdin's method, and our own script averages over energy, so counts and shares are approximate.", "A shell's centre is the mean energy of the middle 80% of its filled states, over all its element's atoms, and its marks are the means around their 10% and 90% points. Its count includes its share of the bonds, so a formally empty shell has one too.", "What a shell has below the lowest energy that is counted, as in the 2s bands of N, O and F, is left out, so its count can be short.", "Energies are from the Fermi level, and states are counted down to −12 eV. A shell may have gaps between its marks, so its centre is a mean and needn't be a level. Weight in a distant band can pull a mark far out, and the centre too.", "Densities of states are of both spins, and are converged to about 5%, except beside narrow peaks and in dips. Those at the Fermi level are averaged over about 0.1 eV, so beside a steep edge they take in its tail.", "The rest of the states lies in shells that aren't named, such as most elements' outer s, or in no orbital, as between the atoms. Most metals' empty p shells aren't projected on, so their neighbours' counts and shares take in part of that weight.", "The d shell of Y is wide enough to take in part of the neighbours' states, so its weight in the filled states and at the Fermi level can be too high.", "These states are calculated without spin–orbit coupling, which would split Hf 5d."], "values": {"filled_shells": {"Y 4d": {"electrons_per_atom": 1.5, "centre_eV": -3.68, "lower_mark_eV": -5.2, "upper_mark_eV": -1.6}, "Hf 5d": {"electrons_per_atom": 2.0, "centre_eV": -4.05, "lower_mark_eV": -5.1, "upper_mark_eV": -2.4}, "N 2p": {"electrons_per_atom": 4.2, "centre_eV": -3.66, "lower_mark_eV": -5.0, "upper_mark_eV": -2.6}}, "states_at_the_fermi_level_per_eV_per_atom": 0.12, "mean_states_per_eV_per_atom_in_ranges_from_the_fermi_level": {"−1.5 to 0 eV": 0.056, "−0.3 to 0 eV": 0.11, "0 to 0.3 eV": 0.14, "0 to 1.5 eV": 0.2}, "shares_at_the_fermi_level_percent": {"Y 4d": 68, "N 2p": 17, "Hf 5d": 13, "the rest": 2}, "states_at_the_fermi_level_per_eV_per_atom_of_its_element": {"Y 4d": 0.2, "Hf 5d": 0.19, "N 2p": 0.041}}, "structure": {"cell": {"a": 5.904, "b": 10.227, "c": 5.9, "beta": 109.48}, "sites": [["Y", "2a", 0, 0, 0], ["Y", "4g", 0, 0.334, 0], ["Y", "4h", 0, 0.1666, 0.5], ["Hf", "2d", 0, 0.5, 0.5], ["N", "4i", 0.2632, 0, 0.7404], ["N", "8j", 0.2385, 0.3416, 0.7401]], "relaxed_in": "r²SCAN", "starting_structure": "a calculated one from the Alexandria database"}, "ground_state": {"method": "r²SCAN", "program": "our DFT code", "energy_above_hull_meV_per_atom": 0, "magnetic_order": "none"}, "notes_on_the_results": {"notes": ["Within 1.5 eV of the Fermi level the density of states, per eV and atom and averaged over about 0.1 eV, is highest (0.30) at the upper end of that range. Unaveraged, it is under 0.002, as in a gap or a very light band, from about −1.74 to −1.24 eV.", "The remaining notes are on the crystal's structure and ground state.", "The ground state's Fermi level lies about 1.3 eV above a gap of about 0.4 eV, with 1 electron between them for every 12 atoms."]}, "run_times": {"this_property": ["Our DFT code, r²SCAN single point with density of states (12 atoms, 7×7×7 k-mesh, 2,352-point k-mesh for the density of states): 50 s on 16 vCPUs (AMD EPYC)."]}}